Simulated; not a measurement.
{"formula": "C12H14N2O2S4", "space_group": "P2_1/c", "property": "relaxed structure and formation energy", "method": {"name": "r²SCAN+rVV10", "program": "dft", "known_error": "On molecular and organic crystals with hydrogen in our tests, none with a Hubbard U, it put 14 formation energies 0.1 eV per atom below their measured enthalpies, and made volumes 5% too small, on average. Its competing phases and elements may have used any of our builds. Put on one zero, their energies agreed within 0.13 meV per atom in nine of ten, but about one magnetic run in fifty ended in another state."}, "notes": ["The hull is built from a list of measured and predicted phases of these elements, in the same method. Most of those were relaxed by a learned potential and then loosely by DFT, which in a few left the potential's cell as it was.", "The formation energy leaves out zero-point energy, which matters with so much hydrogen.", "The cohesive energy is relative to free atoms, and not to free molecules.", "An organic compound can lie far above the hull and still keep, since its bonds change only over high barriers.", "The groups are judged by their atoms' distances, and leave out bonds to metals.", "A label such as C1 counts that element's sites, in the structure's order.", "The formation energy is relative to graphite, H₂ molecules, O₂ molecules, N₂ molecules and orthorhombic S₈.", "Our list of phases has no other structure of this formula, so none was compared."], "caution": "Some of these results are doubtful; see the notes after them.", "values": {"formation_energy_eV_per_atom": -0.163, "energy_above_hull_meV_per_atom": 174, "cohesive_energy_eV_per_atom": 4.66, "band_gap_eV": 1.45, "gap_is_direct": false, "least_direct_gap_eV": 1.47, "density_g_per_cm3": 1.59, "volume_Å3_per_atom": 10.63, "magnetic_order": "none", "covalent_groups_of_non_metals_per_formula_unit": {"C12H14N2O2S4": 1}, "dimensions_of_bonding": 0, "is_polar": false, "nearest_neighbours_Å": {"C–H": 1.09, "C–O": 1.22, "C–C": 1.35, "C–N": 1.36, "C–S": 1.64}, "neighbours": {"C1": "3 H at 1.09 Å and 1 C at 1.52 Å", "C2": "2 H at 1.09 and 1.10 Å (107° apart) and 2 C at 1.52 Å (C–C–C 111°)", "C3": "2 H at 1.09 Å (109° apart), 1 N at 1.46 Å and 1 C at 1.52 Å (N–C–C 112°)", "C4": "1 N at 1.36 Å and 2 S at 1.64 and 1.76 Å", "C5": "1 O at 1.22 Å, 1 N at 1.38 Å and 1 C at 1.46 Å", "C6": "2 C at 1.35 and 1.46 Å (122° apart) and 1 S at 1.72 Å", "H1, H2, H3, H4, H5, H6 and H7": "1 C at 1.09 to 1.10 Å", "O": "1 C at 1.22 Å", "N": "3 C (1 at 1.36, 1 at 1.38 and 1 at 1.46 Å)", "S1": "1 C at 1.64 Å", "S2": "2 C at 1.72 and 1.76 Å (92° apart)"}, "lowest_mixture_of_other_formulas": [{"formula": "C", "share_of_atoms": 0.338}, {"formula": "(NH4)2S5", "space_group": "P2_1/c", "share_of_atoms": 0.331, "formation_energy_eV_per_atom": -0.3, "structure_is_from": "the Materials Project"}, {"formula": "H2O", "space_group": "R-3", "share_of_atoms": 0.176, "formation_energy_eV_per_atom": -1.067, "structure_is_from": "the Materials Project"}, {"formula": "(NH4)2S", "space_group": "Fm-3m", "share_of_atoms": 0.081, "formation_energy_eV_per_atom": -0.377, "structure_is_from": "OQMD"}, {"formula": "CH4", "space_group": "I-43m", "share_of_atoms": 0.073, "formation_energy_eV_per_atom": -0.258, "structure_is_from": "the Materials Project"}], "energy_above_that_mixture_meV_per_atom": 174}, "measured": ["Measured at 296 K: a = 13.802 Å, b = 8.152 Å, c = 7.032 Å and β = 102.40° (Iijima et al., Journal of Materials Chemistry C, 2017; COD 7236875). The relaxed volume is 6.5% smaller. In the measured cell, the relaxed fractional coordinates put every atom but H within 0.22 Å of its measured place, and every H within 0.45 Å. A measured place of H is often rough, above all where it was found with X-rays, which hardly see H and put it too near the atom that it is bonded to.", "Measured: volume 11.36 Å³/atom (296 K, diffraction)."], "structure": {"cell": {"a": 13.511, "b": 7.837, "c": 6.993, "beta": 102.59}, "sites": [["C", "4e", 0.0181, 0.0774, 0.2667], ["C", "4e", 0.1228, -0.0021, 0.2932], ["C", "4e", 0.1932, 0.1117, 0.2069], ["C", "4e", 0.3333, 0.5497, 0.6087], ["C", "4e", 0.3626, 0.0745, 0.4189], ["C", "4e", 0.4609, 0.5049, 0.921], ["H", "4e", -0.0139, 0.1097, 0.1136], ["H", "4e", 0.0353, 0.4914, 0.1855], ["H", "4e", 0.021, 0.195, 0.3519], ["H", "4e", 0.1186, 0.627, 0.7219], ["H", "4e", 0.1557, -0.0236, 0.4488], ["H", "4e", 0.167, 0.1232, 0.0485], ["H", "4e", 0.1995, 0.2393, 0.2715], ["O", "4e", 0.3421, 0.157, 0.5528], ["N", "4e", 0.2958, 0.043, 0.2421], ["S", "4e", 0.2731, 0.6068, 0.3887], ["S", "4e", 0.4609, 0.6046, 0.7012]], "relaxed_in": "r²SCAN+rVV10", "before_relaxation": {"source": "a measured one from the Crystallography Open Database", "space_group": "P2_1/c", "cell": {"a": 13.802, "b": 8.152, "c": 7.032, "beta": 102.4}, "sites": [["C", "4e", 0.0267, 0.1001, 0.267], ["C", "4e", 0.1273, 0.0172, 0.3029], ["C", "4e", 0.1991, 0.1152, 0.2144], ["C", "4e", 0.3326, 0.5529, 0.6176], ["C", "4e", 0.3657, 0.0766, 0.422], ["C", "4e", 0.4614, 0.5054, 0.9234], ["H", "4e", 0.0003, 0.1078, 0.1294], ["H", "4e", 0.0175, 0.5369, 0.1738], ["H", "4e", 0.0336, 0.2082, 0.3225], ["H", "4e", 0.1203, 0.5919, 0.7465], ["H", "4e", 0.1531, 0.0062, 0.4419], ["H", "4e", 0.1735, 0.1235, 0.0751], ["H", "4e", 0.2037, 0.2254, 0.2678], ["O", "4e", 0.3487, 0.1607, 0.5528], ["N", "4e", 0.2986, 0.0427, 0.2503], ["S", "4e", 0.2713, 0.6105, 0.4038], ["S", "4e", 0.4571, 0.6088, 0.706]]}}, "notes_on_the_results": {"notes": ["DFT reaches this structure both by itself and after a learned potential has taken the relaxation's first steps. No distortion of lower symmetry was looked for, except any that an order of spins or orbitals brings, so the crystal may be unstable against one.", "Its volume ends 6% smaller than in the measured structure from which it began. The calculation leaves out thermal and zero-point expansion.", "The strongest bonds, judged by their lengths, form separate C₁₂H₁₄O₂N₂S₄ groups, and the shortest contact between those is H–H at 2.31 Å. Between atoms other than H it is O–N at 2.83 Å.", "No moments survive from a start with parallel spins.", "The band gap is indirect, from a point near k = (0.17, 0, 0.17) to the zone-boundary point k = (0.5, 0, 0). At their nearest, the two edges' k-points lie 0.20 Å⁻¹ apart. The least direct gap lies at the zone-boundary point k = (0.5, 0, 0). Here k is in the reciprocal axes of the conventional cell.", "In our tests on crystals of molecules, so narrow a gap in r²SCAN+rVV10 was typically 25 to 40% narrower than HSE06's, which may itself be too narrow."]}, "run_times": {"relaxation_and_ground_state": ["The learned potential PET-MAD, first guess at the structure, which DFT may not use (68 atoms): 38 s on 4 vCPUs (AMD EPYC).", "r²SCAN+rVV10 single point, 2 runs (68 atoms, spin-polarised): 13 s (12 k-points) and 24 s (18 k-points) on 16 vCPUs.", "r²SCAN+rVV10 relaxation, 5 runs (68 atoms): from 11 s (18 k-points, 2 steps) to 20 s (12 k-points, 14 steps) on 16 vCPUs, summing to 82 s.", "r²SCAN+rVV10 single point with band energies, 2 runs (68 atoms, 18 k-points): 15 s (bands at 22 k-points) and 17 s (bands at 60 k-points) on 16 vCPUs (AMD EPYC).", "Together these used 43 vCPU-minutes."]}}